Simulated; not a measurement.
{"property": "XPS core-level shifts at a defect", "host": "α-quartz SiO₂", "formula": "SiO2", "space_group": "P3_221", "defect": "S on a site of O next to an interstitial Cu", "symbol": "S_O–Cu_i(+1)", "charge": 1, "series": ["Core-level shifts of Cu in α-quartz SiO₂", "Core-level shifts of S in α-quartz SiO₂", "Core-level shifts of the host's atoms around a guest on a site of O next to an interstitial Cu in α-quartz SiO₂"], "method": "Every value is calculated by DFT, and not measured, in the plane-wave PAW program VASP 6.6.1. The cell has 144 sites, on a lattice from r²SCAN in our DFT code, with one mean-value k-point, a cutoff of 410 eV, a finer grid for the density than usual and the PAW files Cu, O, S_GW and Si_GW. The start is the lowest state of this charge in an earlier search of many sites, shapes and spins, in r²SCAN and HSE06. Its relaxation is in the meta-GGA r²SCAN, as a closed shell. That state's bonds, charges and core levels are used to choose at most three atoms, within 5.5 Å of the defect. On that structure, r²SCAN, the screened hybrid HSE06 and the GGA PBEsol give each one's binding energy as the difference of two total energies (ΔSCF), without and with a whole core hole. Its electron leaves the cell, the valence electrons relax, and the atoms and the other core electrons are held. The hole has no spin, and there is no spin–orbit coupling. Such an energy holds a constant of the PAW file, so only its shift is given, from a reference in the same supercell. Our own code aligns each cell with the perfect one by its far atoms' core levels, and takes out the potential of a charged defect's images, as Kumagai and Oba's point charges (Phys. Rev. B 89, 195205) in the crystal's calculated static permittivity. Bader charges are from critic2, with the smooth valence density summed in the whole density's basins, so they can differ from all-electron ones. The warm-ups start from neutral atoms' density, which in a charged cell draws a harmless warning from VASP's mixer (BRMIX).", "definitions": "A positive shift is to a higher binding energy. It's that between two peaks of one sample, with one Fermi level, in the limit of few defects. A defect that moves the Fermi level also moves all the peaks together, which isn't counted. A charged defect's own potential is counted, with no screening by free carriers or by a nearby defect of the other sign. The initial-state part is from the Kohn–Sham core level in the ground state, and the screening part is the rest, which is negative where the electrons screen the hole better than at the reference. The final state is the one that an SCF with a closed shell reached, and there are no satellites, widths or intensities. Few atoms lie beside a dilute defect, so a shift doesn't show that its peak could be seen. A small v is a vacancy.", "lab_check": "This method missed its lab check, whose mark was a mean miss of 25%. On 36 shifts of a host's atom with one or two known bonds changed, r²SCAN's mean miss was 0.63 eV, or 56% of the measured shifts' mean size (59% in HSE06 and 52% in PBEsol). Of the 34 that were measured at 0.3 eV or more, it gave 33 the right sign and 1 almost no shift, but it gave the smaller shift of Si–H in silicon the wrong sign. All are lines of O, C, Si, Ge or As, so no metal's line was checked, and none was measured at a lone defect in a bulk crystal. They are of the same bond at a surface, at an interface or in a film, where its strain, screening and charge differ. Our shift was too large in 13 of the 14 where our defect was charged (mostly O–H), and too small in 15 of the 22 where it was neutral. On 6 shifts between two forms of a guest, mostly in heavily doped or implanted samples, r²SCAN's mean miss was 2.55 eV (89%), with every sign right. Most of that miss is from two shifts in SiO₂ between forms of opposite charge, which it made about 2.5 times too large.", "known_error": "In our tests in r²SCAN, a cell about twice as large moved 35 shifts at 16 charged defects by a mean 0.02 eV (1.5% of their mean size) and at most 0.08, and 12 shifts at 6 neutral ones by a mean 0.04 eV (6%) and at most 0.15, at a deep defect in silicon. A cutoff of 600 eV with harder PAW files for the light elements moved 20 shifts by a mean 0.01 eV (0.7%). Like atoms' core levels in the perfect cells differ by up to 0.04 eV, and mostly by under 0.01, so a shift of under 0.1 eV means little. Searching 61 defects again, with three times the random moves, found a lower state at 7 of their 183 stable charges (4%).", "notes": ["In our tests on a few gas molecules, the frozen core of this PAW file for S made S 2p shifts about 6% larger than all-electron ΔSCF's in PySCF.", "In our tests on a few gas molecules, the frozen core of this PAW file for Si made Si 2p shifts about 10% larger than all-electron ΔSCF's in PySCF with bonds to F or Cl, and about 20% with bonds to O."], "lines": [{"line": "Cu 2p", "atom": "Cu1", "which": "the defect's own Cu", "neighbours_in_r²SCAN": "3 O at 1.97 to 2.30 Å and 1 S at 2.13 Å", "Bader_charge_in_r²SCAN_e": 0.63, "against": "the line of Cu_i(+1) in the same crystal", "shift_eV": {"r²SCAN": 0.0, "HSE06": -0.04, "PBEsol": 0.0}, "agreement_between_methods": "The three methods agree that it's within 0.1 eV of zero. They span 0.04 eV.", "parts_in_r²SCAN_eV": {"initial_state": 0.35, "screening": -0.35}, "alignment_and_images_included_in_r²SCAN_eV": 0.06, "reference_sites_in_r²SCAN": [{"neighbours": "2 O at 1.91 to 1.92 Å", "Bader_charge_e": 0.72}]}, {"line": "S 2p", "atom": "S2", "which": "the defect's own S", "neighbours_in_r²SCAN": "2 Si at 2.12 to 2.13 Å and 1 Cu at 2.13 Å", "Bader_charge_in_r²SCAN_e": -1.3, "against": "the line of S_O(0) in the same crystal", "shift_eV": {"r²SCAN": 1.62, "HSE06": 1.65, "PBEsol": 1.61}, "agreement_between_methods": "The three methods agree on the sign. They span 0.04 eV, or 2% of their mean size.", "parts_in_r²SCAN_eV": {"initial_state": 1.8, "screening": -0.18}, "alignment_and_images_included_in_r²SCAN_eV": 0.8, "reference_sites_in_r²SCAN": [{"neighbours": "2 Si at 2.07 to 2.08 Å", "Bader_charge_e": -1.41}]}, {"line": "Si 2p", "atom": "Si5", "which": "the Si whose bonds the defect changes most, or one of several such, which is on or near a site of its own, 2.1 Å from the nearest part of the defect", "neighbours_in_r²SCAN": "3 O at 1.59 to 1.64 Å and 1 S at 2.13 Å", "Bader_charge_in_r²SCAN_e": 3.15, "against": "the line of Si in the perfect crystal", "shift_eV": {"r²SCAN": 0.84, "HSE06": 0.9, "PBEsol": 0.84}, "agreement_between_methods": "The three methods agree on the sign. They span 0.06 eV, or 7% of their mean size.", "parts_in_r²SCAN_eV": {"initial_state": 1.31, "screening": -0.47}, "alignment_and_images_included_in_r²SCAN_eV": 0.85, "reference_sites_in_r²SCAN": [{"neighbours": "4 O at 1.61 to 1.62 Å", "Bader_charge_e": 3.26}]}], "structure_in_r²SCAN": {"shape": "One Cu lies between the sites, with 3 O at 1.97 to 2.30 Å and 1 S at 2.13 Å. One S lies 0.50 Å from a 2-fold site of O, with 2 Si at 2.12 to 2.13 Å and 1 Cu at 2.13 Å. Those two atoms are 2.13 Å apart.", "largest_force_eV_per_Å": 0.02, "triplet_above_the_closed_shell_at_this_structure_and_k_point_eV": 4.61, "nearest_and_most_shifted_atoms": {"columns": "atom, x, y and z (Å from the defect's middle), Bader charge (e), and initial-state shift (eV; Cu 2p, O 1s, S 2p and Si 2p) from its own site in the perfect crystal, or for one of the defect's own atoms from its reference", "rows": ["Cu1 -0.349 0.650 0.767 +0.63 +0.35", "S2 0.349 -0.649 -0.767 -1.30 +1.80", "O3 -1.872 1.703 1.430 -1.59 +1.93", "Si4 -1.664 -1.190 -1.147 +3.15 +1.01", "Si5 1.354 -1.475 0.918 +3.15 +1.31", "O6 0.052 2.815 0.165 -1.62 +1.39", "O7 1.288 -0.314 2.070 -1.63 +1.45", "Si8 -1.441 3.139 0.731 +3.25 +1.23", "O9 2.832 -1.597 0.308 -1.62 +1.04", "O10 -2.260 0.190 -1.709 -1.63 +0.90", "O11 1.215 -0.102 -3.521 -1.63 +0.54", "O12 -1.594 -2.332 -2.269 -1.62 +0.86", "O13 3.065 0.322 -1.608 -1.63 +0.77", "Si14 -2.850 1.018 2.578 +3.26 +1.09", "O15 -2.443 -1.668 0.172 -1.62 +1.00", "O16 1.064 2.021 3.191 -1.63 +0.89", "O17 0.690 -2.808 1.483 -1.62 +1.12"]}, "references": {"Cu_i(+1)": "One Cu lies between the sites, with 2 O at 1.91 to 1.92 Å.", "S_O(0)": "One S lies 0.62 Å from a 2-fold site of O, with 2 Si at 2.07 to 2.08 Å."}, "primitive_cell_Å": ["4.9192 0.0000 0.0000", "-2.4596 4.2602 0.0000", "0.0000 0.0000 5.4160"], "supercell_matrix": [[-2, 1, 0], [-2, -3, 0], [2, 1, 2]], "nearest_image_Å": 13}, "run_times": ["r²SCAN relaxation in VASP, with core levels and a triplet's single point, 3 runs (144 to 145 atoms): 830 to 1,424 s each on 16 vCPUs (AMD EPYC, Intel Xeon).", "r²SCAN relaxation of the perfect cell in VASP, with core levels (144 atoms): 308 s on 16 vCPUs (AMD EPYC).", "r²SCAN single point in VASP, and its Bader charges in critic2, 4 runs (144 to 145 atoms): 322 to 444 s each on 16 vCPUs (AMD EPYC).", "r²SCAN single points without a core hole and with each, in VASP, from a semilocal warm-up, 5 runs (144 to 145 atoms): 377 to 1,183 s each on 16 vCPUs (AMD EPYC).", "HSE06 single point without a core hole, in VASP, from a semilocal warm-up, 4 runs (144 to 145 atoms): 655 to 910 s each on 16 vCPUs (AMD EPYC, Intel Xeon).", "HSE06 single point with a core hole, in VASP, from a semilocal warm-up, 7 runs (144 to 145 atoms): 513 to 1,145 s each on 16 vCPUs (AMD EPYC, Intel Xeon).", "PBEsol single points without a core hole and with each, in VASP, from a semilocal warm-up, 5 runs (144 to 145 atoms): 142 to 286 s each on 16 vCPUs (AMD EPYC).", "PBEsol single point without a core hole, in VASP, from a semilocal warm-up (144 atoms): 79 s on 16 vCPUs (Intel Xeon)."]}